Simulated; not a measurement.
{"step": "Si2Cl6* → 2 SiCl3*", "covered_by": "iPr-amd*, 2 in the cell, or 1.3 a nm²", "abbreviations": {"iPr-amd": "N,N'-diisopropylacetamidinate, C8H17N2"}, "face": "CoSi(100)", "about": "Part of a network of reactions for the thermal atomic layer deposition of CoSi on itself. The slab was cut from the crystal at rev-vdW-DF2's lattice (a = 4.419 Å), and is 7.5 Å thick, with its lowest 50% of atoms held and Co and Si outermost. In rev-vdW-DF2 it had the lowest surface energy, by only 1 to 3%, of 29 endings of 6 low-index faces that aren't polar, each in its smallest cell, at chemical potentials midway between those of the film's equilibria with its two neighbouring solids. In rev-vdW-DF2's tests of this slab with Cl, CO and an adatom, a finer k-mesh than the energies' moved an energy of adsorption by up to 0.008 eV (0.5%), a wider cell (where the site was the same) by 0.005 eV (0.3%), and more held layers by 0.01 eV (0.7%), where the percentages are of those energies' mean size. The clean slab has no moment in rev-vdW-DF2, but r²SCAN+rVV10 has a magnetic state that is 20 meV an atom lower, which isn't used.", "method": "Plane-wave PAW DFT in our DFT code. rev-vdW-DF2 made the structures and vibrations, from starts that learned potentials proposed, and r²SCAN+rVV10, optB88-vdW and RPBE are single points on those structures. optB88-vdW is close kin to rev-vdW-DF2, so their agreement shows little. RPBE has no dispersion, so it binds large fragments too weakly, to the slab and to each other. A star marks what is adsorbed. Energies are electronic, with no zero-point energy unless they say so. PET-MAD ran with D3 dispersion. The slab is Co64Si64, with its lowest 64 atoms held, in a cell of 1.56 nm² by 25 Å, with a dipole correction. Its k-mesh is 2×2 shifted for structures and 2×2 shifted for energies, which are extrapolated from a Gaussian smearing of 0.2 eV. Each energy had a search for lower electronic states. rev-vdW-DF2's also tested for a magnet, and the other methods have spin only where it found one. In a bond or a structure the slab's atoms are marked (s) and the layer's (l), and z is from the slab's highest atom under the layer alone. Atoms count as bonded within 1.22 times the sum of their covalent radii plus 0.1 Å, and hollows of different stacking aren't told apart. Wavenumbers are with the slab held still, so by the reduced mass the stretch of a bond to one of its atoms is too low, by up to about half where that atom is much the lighter. The layer is held still too, so the stretch of a heavy atom's bond to one of its light atoms can be several times too low. The layer's copies are spectators, and whatever the equation names is added to them. Every structure has that same count, which stay whole on the slab but are arranged anew, and its energy is taken against the layer alone, as its own search arranged it, which needn't be the lowest way. What is added can squeeze the spectators into the rest of a small cell, which can cost more than on a wide face at this coverage. Only a metal atom that is added, bare or in a complex, may bond to spectators, and not if one of its ligands is their like. Any other bond to one counts as another species, and so as another step. Whether such a layer would form, or last at a process's temperature, isn't tested here. Each reactant and product is at its lowest found, in a cell of its own with the whole layer. But Si2Cl6* was sought by landing the free molecule, so a lower form may lie behind a barrier. A path may pass through such a form, and the values still count from the given one.", "the_layer_alone_in_rev-vdW-DF2": {"copies_by_their_bonds": {"N to 1 Co; N to 1 Si": 2}}, "search": "The learned potential PET-MAD began 18 scans and 40 guesses with the bonds half made, tried tops in 64 further arrangements of the spectators, and refined the lowest. DFT tried 3 of its lowest paths, and a lower one may exist. Moves between sites, of the spectators too, are taken to be faster than the step.", "known_errors": ["Against 15 barriers of small molecules on Ru, Rh, Ir and NiAl, derived from measurements (three are those of functionals that match molecular beams, one of them RPBE), the mean absolute error was 0.41 eV (46% of the mean size) in rev-vdW-DF2, 0.50 (55%) in r²SCAN+rVV10, 0.35 (39%) in optB88-vdW and 0.16 (18%) in RPBE. On average rev-vdW-DF2 put the 7 from the gas 0.56 eV (77%) too low, the 5 splittings on the surface 0.29 eV (31%) too low and the 3 recombinations 0.28 eV (22%) too high. In rev-vdW-DF2, 29 differences between them of over 0.2 eV (0.87 on average) were 58% off, and 86% had the right sign. So rev-vdW-DF2 missed our pass mark (0.2 eV and 25%, with differences under 50% off and 85% right in sign). RPBE met it. Trends between faces are barely tested. No measured case had a halogen, a precursor or a large ligand, or was on Mo or a silicide.", "That check is of clean faces. Among spectators only two values were checked, water's binding among O on Ru and CO's barrier to burning among O on Rh (with 0.44 of a layer, against the measured 0.5), and the mean absolute error was 0.18 eV (20% of the mean size) in rev-vdW-DF2, 0.33 (37%) in r²SCAN+rVV10, 0.18 (21%) in optB88-vdW and 0.27 (30%) in RPBE. These are too few for a pass.", "A lower arrangement may exist. A fragment that is no step's reactant has seldom had such a start.", "Of 161 random states and tops on covered faces, a search twice as long from another seed found one lower by over 0.1 eV for 29 (18%), by 1.12 eV at most, and only a higher one for 25. It found one for 1 of the 2 that had none.", "In 14 random cases with no spin in the narrower cells, VASP's r²SCAN+rVV10 gave the saddles' heights over their two ends within 0.008 eV of this program's on average (1.0% of their mean size), and 0.04 eV at worst."], "outcome": "On the lowest proposed path DFT couldn't converge this step's saddle, so the barrier is only an estimate, which may be too high or too low. The top is no stationary point: DFT relaxed it with its reacting coordinates held where PET-MAD's path was highest, and with springs on any other bond within the adsorbate that was about to part. Its distances from the slab were held too, as a first relaxation slid away from that point or was otherwise unsound. ", "top_above_the_reactants_eV": {"clean": {"rev-vdW-DF2": 0.24, "r²SCAN+rVV10": 0.35, "optB88-vdW": 0.3}}, "top_above_the_free_molecule_eV": {"clean": {"rev-vdW-DF2": -1.5, "r²SCAN+rVV10": -1.51, "optB88-vdW": -1.47, "RPBE": 0.61}}, "entrance": "PET-MAD pressed the molecule through the layer onto the slab and lifted it off in several ways, and DFT relaxed only the highest point of the lowest one or two, with the height of its centre held and springs that keep its bonds from stretching far, which can raise it. A point whose layer then moved by over 0.8 Å is passed over, so the easiest way in may be lower. It lay 7.4 Å from the slab, and at -0.19 eV against the free molecule in rev-vdW-DF2. So no clear barrier over the gas was seen, but the potential may hide one further in.", "in_rev-vdW-DF2": {"apart": {"Si2Cl6*": "Si to 1 Co; Cl to 1 Co (×2)"}, "at_the_top": {"bonds_to_the_slab_Å": {"Si2–Co(s)": [2.19], "Si2–Si(s)": [2.83], "Cl3–Co(s)": [2.35], "Cl4–Co(s)": [2.22], "Si5–Si(s)": [2.52], "Cl7–Co(s)": [2.31], "Cl8–Co(s)": [2.28]}, "own_bonds_Å": {"Cl1–Si2": 2.1, "Si2–Cl3": 2.32, "Si2–Cl4": 2.33, "Si5–Cl6": 2.12, "Si5–Cl7": 2.24, "Si5–Cl8": 2.19}, "bader_charge_e": -0.98, "bader_charges_e": {"Cl1": -0.71, "Si2": 1.44, "Cl3": -0.6, "Cl4": -0.6, "Si5": 1.53, "Cl6": -0.72, "Cl7": -0.65, "Cl8": -0.67}, "work_function_eV": {"the_layer_alone": 3.44, "with_it": 3.98}, "wavenumbers_cm-1": "144i 59 65 68 81 84 89 101 118 134 142 152 173 185 201 226 243 250 256 317 322 368 451 504", "to_the_nearest_spectators_Å": ["Cl8–H(l) 2.49", "Cl3–H(l) 2.55"]}}, "notes": ["Some of the clean face's values are from a cell of another width.", "In RPBE the reactant lies above the free molecule at this structure, so barriers and rates from that state mean little there."], "doubts": ["Some of these results are doubtful; see the notes after them."], "notes_on_the_results": {"doubts": ["In rev-vdW-DF2 2 of 5 starts of Si2Cl6* on the clean face didn't stay as they were. The lowest of those became SiCl2SiCl3* + Cl*, 0.03 eV above the given state, which may be short-lived."]}, "run_times": ["a search for a fragment's layers with the learned potential PET-MAD (236 atoms): 4,004 s on 16 vCPUs (AMD EPYC).", "anneals by molecular dynamics, and relaxations with a learned potential, and not DFT (182 atoms): 47 s on one shared H100.", "relaxations with a learned potential, and not DFT (182 atoms): 3 s on one shared H100.", "rev-vdW-DF2 relaxation of a slab in our DFT code, 4 runs (182 atoms): 355 to 525 s each on 16 vCPUs (AMD EPYC).", "rev-vdW-DF2 single point on a slab in our DFT code, with a search for lower electronic states, 3 runs (182 to 190 atoms): 168 to 2,221 s each on 16 vCPUs (AMD EPYC, Intel Xeon).", "a search for a fragment's poses with the learned potential PET-MAD (136 atoms): 1,127 s on 16 vCPUs (AMD EPYC).", "a search for a step's saddles with the learned potential PET-MAD, 2 runs (136 to 190 atoms): 1,781 to 2,720 s each on 16 vCPUs (AMD EPYC).", "a search for a fragment's poses among spectators with the learned potential PET-MAD (190 atoms): 2,032 s on 16 vCPUs (AMD EPYC).", "rev-vdW-DF2 search for a saddle and its ends in our DFT code, with the learned potential PET-MAD choosing the steps, 2 runs (190 atoms): 5,522 to 10,028 s each on 16 vCPUs (AMD EPYC, Intel Xeon).", "r²SCAN+rVV10 single point on a slab in our DFT code, with a search for lower electronic states, 2 runs (182 to 190 atoms): 359 to 472 s each on 16 vCPUs (AMD EPYC, Intel Xeon).", "optB88-vdW single point on a slab in our DFT code, with a search for lower electronic states, 2 runs (182 to 190 atoms): 66 to 71 s each on 16 vCPUs (AMD EPYC).", "RPBE single point on a slab in our DFT code, with a search for lower electronic states, 2 runs (182 to 190 atoms): 35 to 44 s each on 16 vCPUs (AMD EPYC).", "rev-vdW-DF2 relaxation of a held top in our DFT code, with the learned potential PET-MAD choosing the steps, 2 runs (190 atoms): 200 to 213 s each on 16 vCPUs (Intel Xeon).", "rev-vdW-DF2 force constants of an adsorbate by finite differences in our DFT code, 2 runs (190 atoms): 903 to 1,088 s each on 16 vCPUs (Intel Xeon)."]}